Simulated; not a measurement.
{"formula": "Sr3SiO5", "space_group": "P4/ncc", "property": "electric field gradients and quadrupole couplings", "method": {"name": "r²SCAN", "program": "dft", "known_error": "In our tests on 74 crystals, 83 quadrupole couplings of various elements lay typically 10% from the measured ones, and within 25% four times in five, though small ones can be far off."}, "notes": ["The gradients are for atoms at rest. Vzz is the tensor's principal value of largest size. A coupling is the size of eQVzz/h, for the isotope's tabulated quadrupole moment Q (Stone, IAEA, INDC(NDS)-0833, 2021). A site's number counts its element's sites in the structure's order.", "The remaining notes are on the crystal's structure and ground state.", "The gap in r²SCAN is typically 20 to 30% too narrow, by our tests."], "caution": "The crystal's structure or ground state is in some doubt; see the notes after the results.", "structure": {"origin_choice": 2, "cell": {"a": 6.956, "c": 10.788}, "sites": [["Sr", "4c", 0.25, 0.25, 0.0088], ["Sr", "8f", 0.0614, 0.9386, 0.25], ["Si", "4b", 0.75, 0.25, 0], ["O", "4c", 0.25, 0.25, 0.2798], ["O", "16g", 0.0911, 0.6521, 0.4079]], "relaxed_in": "r²SCAN", "starting_structure": "a measured one from the Crystallography Open Database"}, "values": {"sites": {"Sr1": {"Vzz_1e21_V_per_m2": -4.91, "asymmetry": 0.0, "isotope": "87Sr", "quadrupole_coupling_size_MHz": 36.2, "highest_NQR_line_MHz": 6.04}, "Sr2": {"Vzz_1e21_V_per_m2": -7.67, "asymmetry": 0.23, "isotope": "87Sr", "quadrupole_coupling_size_MHz": 56.5, "highest_NQR_line_MHz": 9.38}, "Si": {"Vzz_1e21_V_per_m2": -1.03, "asymmetry": 0.0}, "O1": {"Vzz_1e21_V_per_m2": 0.6, "asymmetry": 0.0, "Vzz_axis": "along c (towards a neighbouring Sr)", "isotope": "17O", "quadrupole_coupling_size_MHz": 0.374, "highest_NQR_line_MHz": 0.112}, "O2": {"Vzz_1e21_V_per_m2": 3.46, "asymmetry": 0.44, "Vzz_axis": "towards a neighbouring Si", "isotope": "17O", "quadrupole_coupling_size_MHz": 2.14, "highest_NQR_line_MHz": 0.62}}}, "ground_state": {"method": "r²SCAN", "program": "dft", "energy_above_hull_meV_per_atom": 6, "magnetic_order": "none"}, "notes_on_the_results": {"notes": ["By Löwdin's projections, O1's p orbital along the axis of Vzz holds 1.67 electrons, and the two across it 1.68 each on average; O2's p orbital along the axis of Vzz holds 1.63 electrons, and the two across it 1.73 each on average. These counts move charge from anions to cations, so they compare only between sites with like neighbours, and to about 0.03 electron. So small an imbalance says little about the gradient.", "The remaining notes are on the crystal's structure and ground state.", "Learned potentials relaxed some other structures of this formula and put them higher, and DFT didn't calculate them, so one may still be lower."]}, "run_times": {"this_property": ["r²SCAN single point with electric field gradients (36 atoms, 72 k-points): 8 s on 16 vCPUs (AMD EPYC).", "r²SCAN single point (36 atoms, 72 k-points): 21 s on 16 vCPUs (Intel Xeon).", "Together these used 7.7 vCPU-minutes."]}}